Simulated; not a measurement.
{"material": "amorphous SiO₂/largely crystalline HfO₂ with an oxide layer of 50% Ta and 50% Y, at 3.6×10¹⁴ cations/cm²", "family": "thinner and thicker dipole layers between amorphous silica and largely crystalline hafnia", "design": {"dopant": "Y", "codopant": "Ta", "share": 50, "cations": 4}, "added_cations_1e14_per_cm2": {"Ta": 1.81, "Y": 1.81}, "method": "Learned potentials made this structure. NEP89 quenched the two films, and PET-MAD relaxed them, and then, with every mass set to 25 u, melted the middle of the stack at 5000 K, held it at 3200 K for 4.5 ps, cooled it to 1400 K in 9 ps and then to 100 K, and relaxed it. r²SCAN at 500 eV (PAW, Γ point, dipole correction) then relaxed it for up to 12 steps, towards 0.12 eV/Å. Atoms tagged 0 stayed where the potentials put them, and those tagged 2 moved as one body. The undoped stacks' and crystalline oxides' values were calculated beforehand in the DFT code, with the same PAW files. A threshold shift is the vacuum step of a blank, which is the same stack with a layer of HfO₂, less this stack's. The blank's layer has as many cations as this one. What HSE06 adds to the blank is taken from a blank with eight. No cell was tested for whether bonds still join the silica to the hafnia.", "check_against_measurements": "At this dose the method failed its check. With La, Al and Y, mean shifts from the blank were 0.165 V off, where predicting no shift gives 0.166, though the three came out in the measured order. From the stack with no layer, which wasn't the check's zero, they were 0.05 V off. The measured values were interpolated or scaled from other doses, and the other elements and quantities are unchecked at this one. Measured with Ta alone, in other stacks: about +0.1 V from a cap of unknown dose (Sato et al., VLSI Symposium 2008). Measured with Y alone, in other stacks: −0.14 V for 0.1 nm of its oxide, and −0.22 V for 0.7 nm (Zheng et al., IEEE Transactions on Electron Devices, 2022).", "limits": "There is no silicon channel, gate metal or fixed charge, and the layer was put at the interface by hand. The potentials have no explicit long-range electrostatics. PET-MAD's energies favour large dipoles more than r²SCAN's do, so it probably exaggerates differences between layers. The slab's free faces can set its gap. The melt's height is fixed by an assumed volume for each oxide, which the added thickness mostly repeats.", "note": "This is one small glass. Its step scatters from glass to glass by 0.6 to 1.2 V, depending on the layer, so only the mean of many is a prediction. A state's shares are as the DFT code divides it among the atoms, and another division would give other shares.", "zero_of_the_shifts": "The blank only adds HfO₂ to HfO₂, which should shift nothing, yet its vacuum step lies 0.21 ± 0.05 V from that of the stack with no layer, for an unknown cause. So the zero of these shifts is unsure by about that much, and those from the blank were mostly more negative than the measured ones. This layer's mean shift is negative from the blank and positive from the stack with no layer, so the calculation doesn't show which way it moves a threshold.", "threshold_shift_of_all_cells_V": {"mean": -0.13, "standard_error": 0.082, "cells": 127, "mean_from_the_stack_with_no_layer": 0.084}, "r2SCAN": {"vacuum_step_hafnia_less_silica_eV": -1.951, "slab_gap_eV": 4.454, "highest_filled_state_shares": {"Si": 0.0, "O": 0.95, "Hf": 0.03, "Y": 0.01, "Ta": 0.0}, "lowest_empty_state_shares": {"Si": 0.0, "O": 0.39, "Hf": 0.6, "Y": 0.01, "Ta": 0.0}, "threshold_shift_V": 0.126, "largest_force_left_eV_per_angstrom": 0.053, "dopants": {"Ta": {"effective_coordination_number": 4.67, "oxygen_bond_angstrom": 1.922, "share_of_its_oxygens_on_Si": 0.5, "share_of_its_oxygens_on_Hf": 0.4}, "Y": {"effective_coordination_number": 5.03, "oxygen_bond_angstrom": 2.245, "share_of_its_oxygens_on_Si": 0.27, "share_of_its_oxygens_on_Hf": 0.82}}, "Si_O_Si_bridges": 44, "oxygens_on_one_Si": 8, "O_O_bonds": 0}, "structure_from_the_learned_potentials": {"cell_angstrom": [10.5, 10.5, 28.0], "elements": "Si O Si O O O O O O Si O O Si O O O Si O O O Si O O O Si O O O O O Si O Si Si Si Si Si Si O O O O O Si Si O O O Si O O Si O Si Si O O Si O Si O O O O Si O O O O O Si O O Hf O O O O O O O O Hf Hf O Hf O O Hf O O O O O O O O O Hf Hf Hf Hf Hf Hf Hf O Hf O O O O O Hf Hf Hf Hf O O O Hf O O O Hf O O O Hf O O O O O Hf Hf O O O O Hf O Hf O O O Y O O Y O Ta Ta O O O O", "tags": "001010011000010001111111000001010000111000110110110101100110010001101110211221221112112121212112221212111221111211212211222211222212122112121221111111111111", "positions_angstrom": [[4.132, 8.754, 5.931], [2.688, 8.373, 5.229], [0.92, 1.405, 13.866], [7.721, 10.191, 6.292], [1.574, 0.292, 12.892], [3.812, 10.216, 6.538], [1.936, 1.716, 6.049], [4.06, 4.132, 10.431], [4.053, 10.373, 10.232], [5.612, 3.394, 6.642], [0.353, 2.418, 8.139], [10.269, 0.332, 6.645], [8.254, 7.881, 8.466], [9.623, 2.754, 10.314], [8.756, 3.938, 7.901], [3.432, 5.638, 8.349], [9.342, 2.672, 8.732], [1.364, 0.009, 10.242], [1.917, 6.54, 13.033], [6.675, 3.464, 10.697], [4.201, 8.801, 10.559], [5.946, 5.774, 9.782], [6.38, 4.253, 13.205], [1.702, 6.673, 10.331], [0.407, 1.832, 6.6], [3.043, 1.366, 8.318], [9.001, 9.326, 8.449], [4.945, 4.82, 6.219], [0.233, 7.231, 5.55], [1.956, 1.813, 15.07], [9.237, 6.753, 5.989], [3.679, 7.966, 9.315], [8.638, 3.799, 6.274], [2.546, 6.866, 8.974], [3.883, 5.871, 6.794], [1.753, 7.31, 6.076], [1.849, 7.514, 11.744], [7.399, 3.452, 12.163], [2.745, 2.028, 10.879], [9.83, 2.774, 5.773], [2.514, 5.866, 5.899], [5.71, 3.415, 8.247], [8.355, 1.476, 18.7], [0.622, 10.162, 11.69], [7.04, 8.724, 6.073], [5.722, 8.329, 10.81], [0.31, 2.597, 12.944], [8.46, 1.379, 8.254], [5.548, 4.176, 9.743], [9.637, 0.197, 12.051], [4.424, 7.41, 6.819], [6.606, 6.974, 10.669], [5.634, 8.903, 5.268], [6.241, 5.893, 13.437], [10.32, 3.446, 11.635], [9.16, 6.843, 7.612], [8.917, 5.226, 5.561], [2.771, 0.812, 9.851], [7.998, 7.374, 9.948], [3.354, 1.25, 6.75], [6.888, 8.104, 7.594], [7.021, 6.52, 12.162], [7.098, 3.296, 5.977], [4.581, 2.198, 6.238], [8.854, 0.055, 7.404], [0.595, 8.532, 11.856], [3.262, 3.659, 12.915], [1.863, 7.658, 7.696], [10.124, 0.8, 14.656], [4.573, 5.203, 15.492], [2.836, 3.554, 11.372], [8.114, 7.74, 5.326], [9.162, 1.532, 22.717], [6.833, 1.662, 17.045], [0.389, 2.9, 17.596], [6.353, 1.529, 22.767], [9.163, 5.034, 22.714], [7.839, 6.769, 17.13], [1.423, 3.28, 20.955], [3.918, 8.53, 22.718], [5.312, 7.092, 17.025], [10.479, 5.194, 18.405], [1.586, 8.532, 17.303], [10.457, 10.278, 22.344], [7.1, 6.186, 14.803], [4.289, 3.246, 18.645], [3.913, 1.536, 22.713], [7.814, 3.62, 17.089], [7.79, 1.531, 21.244], [5.42, 1.614, 18.828], [3.954, 6.779, 20.758], [2.948, 10.24, 17.063], [9.169, 8.532, 22.718], [4.747, 6.546, 13.44], [10.466, 7.4, 16.577], [3.91, 5.034, 22.718], [6.352, 5.03, 22.768], [3.948, 3.287, 20.758], [6.275, 5.207, 16.619], [5.207, 6.78, 22.344], [6.613, 8.51, 17.622], [2.542, 5.032, 21.242], [9.329, 6.818, 18.564], [9.158, 3.513, 18.558], [4.093, 6.796, 18.671], [6.673, 3.281, 20.954], [10.46, 6.781, 22.339], [5.43, 3.022, 16.571], [8.916, 4.158, 12.182], [0.415, 10.453, 17.397], [0.078, 8.431, 18.883], [9.199, 3.279, 20.76], [1.653, 4.785, 17.378], [1.746, 1.426, 17.157], [7.79, 5.031, 21.244], [4.236, 10.331, 18.65], [9.202, 10.279, 20.76], [1.104, 5.031, 22.765], [5.305, 5.01, 18.459], [9.34, 10.039, 18.549], [1.103, 1.53, 22.771], [6.359, 8.532, 22.769], [6.676, 10.28, 20.952], [5.202, 3.281, 22.342], [1.253, 4.116, 11.167], [2.636, 7.953, 15.397], [6.678, 6.782, 20.957], [5.21, 10.279, 22.342], [1.426, 10.281, 20.956], [3.953, 10.277, 20.761], [7.985, 8.506, 19.173], [9.203, 6.782, 20.758], [2.953, 3.186, 17.093], [2.545, 8.532, 21.244], [2.539, 1.531, 21.244], [2.774, 1.494, 19.034], [2.818, 4.846, 19.117], [1.429, 6.782, 20.95], [5.272, 8.554, 19.098], [10.453, 3.279, 22.344], [7.504, 1.232, 15.262], [7.795, 8.531, 21.245], [1.11, 8.529, 22.767], [2.793, 8.605, 19.056], [2.439, 6.661, 17.536], [8.776, 7.769, 15.294], [2.052, 5.016, 15.368], [3.216, 8.397, 11.788], [3.77, 3.274, 14.926], [7.524, 1.914, 12.652], [8.476, 0.577, 13.7], [3.109, 6.429, 14.536], [8.059, 9.31, 13.934], [5.784, 10.292, 17.181], [8.359, 9.436, 16.884], [8.116, 5.128, 19.214]]}, "structure_after_r2SCAN": {"cell_angstrom": [10.5, 10.5, 28.0], "elements": "Si O Si O O O O O O Si O O Si O O O Si O O O Si O O O Si O O O O O Si O Si Si Si Si Si Si O O O O O Si Si O O O Si O O Si O Si Si O O Si O Si O O O O Si O O O O O Si O O Hf O O O O O O O O Hf Hf O Hf O O Hf O O O O O O O O O Hf Hf Hf Hf Hf Hf Hf O Hf O O O O O Hf Hf Hf Hf O O O Hf O O O Hf O O O Hf O O O O O Hf Hf O O O O Hf O Hf O O O Y O O Y O Ta Ta O O O O", "tags": "001010011000010001111111000001010000111000110110110101100110010001101110211221221112112121212112221212111221111211212211222211222212122112121221111111111111", "positions_angstrom": [[4.132, 8.754, 5.931], [2.688, 8.373, 5.229], [0.903, 1.235, 13.722], [7.721, 10.191, 6.292], [1.559, 0.146, 12.73], [3.812, 10.216, 6.538], [1.936, 1.716, 6.049], [4.057, 4.077, 10.378], [4.054, 10.344, 10.283], [5.612, 3.394, 6.642], [0.353, 2.418, 8.139], [10.269, 0.332, 6.645], [8.254, 7.881, 8.466], [9.601, 2.726, 10.308], [8.756, 3.938, 7.901], [3.432, 5.638, 8.349], [9.342, 2.672, 8.732], [1.382, -0.061, 10.111], [1.829, 6.386, 12.913], [6.708, 3.47, 10.629], [4.184, 8.763, 10.596], [5.906, 5.771, 9.713], [6.365, 4.058, 13.139], [1.686, 6.592, 10.286], [0.407, 1.832, 6.6], [3.043, 1.366, 8.318], [9.001, 9.326, 8.449], [4.945, 4.82, 6.219], [0.233, 7.231, 5.55], [1.985, 1.596, 14.886], [9.237, 6.753, 5.989], [3.667, 7.969, 9.326], [8.638, 3.799, 6.274], [2.546, 6.866, 8.974], [3.883, 5.871, 6.794], [1.753, 7.31, 6.076], [1.808, 7.427, 11.689], [7.426, 3.333, 12.082], [2.722, 1.983, 10.883], [9.83, 2.774, 5.773], [2.514, 5.866, 5.899], [5.71, 3.415, 8.247], [8.42, 1.202, 18.453], [0.608, 10.056, 11.518], [7.04, 8.724, 6.073], [5.695, 8.265, 10.873], [0.329, 2.488, 12.873], [8.46, 1.379, 8.254], [5.546, 4.168, 9.711], [9.63, 0.111, 11.837], [4.424, 7.41, 6.819], [6.589, 6.928, 10.632], [5.634, 8.903, 5.268], [6.217, 5.702, 13.306], [10.321, 3.389, 11.615], [9.16, 6.843, 7.612], [8.917, 5.226, 5.561], [2.787, 0.78, 9.831], [7.978, 7.374, 9.943], [3.354, 1.25, 6.75], [6.888, 8.104, 7.594], [7.032, 6.336, 12.063], [7.098, 3.296, 5.977], [4.581, 2.198, 6.238], [8.854, 0.055, 7.404], [0.548, 8.436, 11.724], [3.252, 3.726, 12.84], [1.863, 7.658, 7.696], [10.103, 0.599, 14.472], [4.604, 4.937, 15.291], [2.816, 3.534, 11.309], [8.114, 7.74, 5.326], [9.247, 1.258, 22.462], [6.896, 1.407, 16.844], [0.467, 2.619, 17.4], [6.438, 1.255, 22.513], [9.248, 4.76, 22.46], [7.898, 6.503, 16.901], [1.508, 3.007, 20.701], [4.003, 8.256, 22.464], [5.36, 6.828, 16.79], [10.518, 4.924, 18.121], [1.648, 8.266, 17.06], [10.542, 10.005, 22.089], [7.085, 6.011, 14.649], [4.372, 2.986, 18.404], [3.998, 1.263, 22.458], [7.899, 3.353, 16.836], [7.875, 1.257, 20.99], [5.497, 1.345, 18.598], [4.039, 6.506, 20.504], [3.029, 9.985, 16.813], [9.254, 8.258, 22.463], [4.732, 6.357, 13.258], [10.504, 7.168, 16.328], [3.995, 4.76, 22.464], [6.437, 4.756, 22.514], [4.033, 3.014, 20.504], [6.338, 4.938, 16.406], [5.292, 6.507, 22.089], [6.669, 8.24, 17.37], [2.626, 4.758, 20.988], [9.39, 6.553, 18.307], [9.227, 3.246, 18.31], [4.155, 6.532, 18.421], [6.758, 3.007, 20.7], [10.545, 6.507, 22.085], [5.506, 2.788, 16.381], [8.923, 4.075, 12.211], [0.489, 10.188, 17.156], [0.142, 8.16, 18.636], [9.284, 3.006, 20.506], [1.712, 4.495, 17.165], [1.821, 1.155, 16.946], [7.875, 4.757, 20.989], [4.311, 10.06, 18.399], [9.287, 10.005, 20.505], [1.188, 4.758, 22.511], [5.378, 4.758, 18.24], [9.408, 9.763, 18.286], [1.188, 1.256, 22.517], [6.444, 8.258, 22.515], [6.761, 10.006, 20.697], [5.287, 3.007, 22.087], [1.232, 4.073, 11.124], [2.705, 7.677, 15.213], [6.763, 6.508, 20.703], [5.295, 10.005, 22.088], [1.511, 10.007, 20.701], [4.037, 10.004, 20.506], [8.047, 8.243, 18.916], [9.288, 6.508, 20.503], [3.032, 2.911, 16.862], [2.63, 8.258, 20.99], [2.624, 1.258, 20.99], [2.854, 1.226, 18.8], [2.894, 4.56, 18.877], [1.514, 6.509, 20.695], [5.342, 8.284, 18.853], [10.538, 3.006, 22.09], [7.487, 0.979, 15.042], [7.879, 8.257, 20.991], [1.194, 8.256, 22.512], [2.868, 8.351, 18.804], [2.472, 6.386, 17.345], [8.822, 7.525, 15.036], [2.056, 4.752, 15.187], [3.168, 8.318, 11.79], [3.851, 3.002, 14.733], [7.551, 1.773, 12.476], [8.472, 0.369, 13.485], [3.106, 6.142, 14.333], [8.084, 9.09, 13.681], [5.854, 10.03, 16.948], [8.425, 9.169, 16.628], [8.18, 4.858, 18.96]]}, "run_times": ["melt and quench of 2 cells with the learned potential PET-MAD, 64 runs (156 atoms): 2,221 to 5,518 s each on 4 vCPUs (AMD EPYC, Intel Xeon).", "r²SCAN relaxation, 127 runs (156 atoms): 96 to 543 s each on 16 vCPUs (AMD EPYC, Intel Xeon).", "HSE06 single point, 4 runs (156 atoms): 345 to 803 s each on 16 vCPUs (AMD EPYC, Intel Xeon)."]}